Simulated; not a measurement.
{"formula": "CuAs4S3Cl", "space_group": "Pbcm", "property": "effective masses", "method": {"name": "r²SCAN+rVV10 without spin–orbit coupling or phonons, as the bare bands' conductivity masses, averaged over each edge's carriers at 300 K", "program": "The DFT code and BoltzTraP2 26.3.1", "known_error": "In our tests against HSE06 with spin–orbit coupling, r²SCAN's mean masses were 8% off for the electrons of 12 semiconductors and 13% off for the holes of nine, which were mostly too light."}, "notes": ["A carrier's mass is the harmonic mean over directions.", "The distance to the next band is the least at one k-point, among the states within 0.1 eV of the edge.", "A density-of-states mass gives the effective density of states at 300 K, and can lie under the conductivity mass where a band isn't parabolic.", "The remaining notes are on the crystal's structure and ground state.", "r²SCAN binds monovalent Cu in halides too weakly against divalent Cu and the metal, by 0.3 to 0.5 eV for each Cu atom in our tests against measurement. So it makes the real CuCl, CuBr and CuI unstable, and halides with less Cu too stable.", "r²SCAN+rVV10 puts Cu's and Ag's filled d levels too high, so such a compound's gap is typically 0.6 to 1.1 eV too narrow, and can close."], "structure": {"cell": {"a": 10.944, "b": 11.03, "c": 7.141}, "sites": [["Cu", "4c", 0.1954, 0.25, 0], ["As", "4d", 0.2513, 0.7149, 0.25], ["As", "4d", 0.431, 0.4409, 0.25], ["As", "8e", 0.1402, 0.5541, 0.0761], ["S", "4d", 0.4427, 0.6436, 0.25], ["S", "8e", 0.2948, 0.0736, 0.5088], ["Cl", "4d", 0.0556, 0.2353, 0.25]], "relaxed_in": "r²SCAN+rVV10", "starting_structure": "a calculated one from the Materials Project"}, "values": {"electron_mass_mₑ": 0.85, "electron_masses_by_direction_mₑ": {"along a": 0.54, "along c": 0.89, "along b": 1.8}, "electron_density_of_states_mass_mₑ": 0.87, "effective_density_of_conduction_states_at_300_K_per_cm3": 2e+19, "conduction_bottom_at": "Γ", "distance_to_the_next_conduction_band_eV": 0.1, "hole_mass_mₑ": 1.8, "hole_masses_by_direction_mₑ": {"along c": 1.1, "along b": 2.7, "along a": 2.8}, "hole_density_of_states_mass_mₑ": 1.2, "effective_density_of_valence_states_at_300_K_per_cm3": 3.4e+19, "valence_top_at": "Γ", "distance_to_the_next_valence_band_eV": 0.01}, "ground_state": {"method": "r²SCAN+rVV10", "program": "dft", "energy_above_hull_meV_per_atom": 14, "magnetic_order": "none"}, "run_times": {"this_property": ["r²SCAN+rVV10 single point with band energies, 5 runs (36 atoms, 12 k-points): from 16 s (bands at 20 k-points) to 2.1 min (bands at 320 k-points) on 16 vCPUs (AMD EPYC), summing to 6.5 min.", "BoltzTraP2, band interpolation and Boltzmann transport (36 atoms, 13 bands, 236 irreducible k-points): 3 s on 4 vCPUs (AMD EPYC).", "Together these used 1.7 vCPU-hours."]}}